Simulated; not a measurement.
{"formula": "CoSbP", "space_group": "Pbca", "property": "effective masses", "method": {"name": "r²SCAN without spin–orbit coupling or phonons, as the bare bands' conductivity masses, averaged over each edge's carriers at 300 K", "program": "The DFT code and BoltzTraP2 26.3.1", "known_error": "We have no test on the edges of a gap that may lie between d levels, whose masses depend strongly on the functional."}, "notes": ["A carrier's mass is the harmonic mean over directions.", "The distance to the next band is the least at one k-point, among the states within 0.1 eV of the edge.", "Coordinates of k are in the reciprocal axes of the conventional cell.", "The remaining notes are on the crystal's structure and ground state.", "r²SCAN puts the magnetic metals Cr, Fe and Co too low in energy beside many of their compounds, so one that has been made can seem unstable, most of all where that element is among its competing phases."], "caution": "The crystal's structure or ground state is in some doubt; see the notes after the results.", "values": {"electron_mass_mₑ": 1.0, "electron_masses_by_direction_mₑ": {"along a": 0.71, "along b": 0.82, "along c": 3.6}, "electron_density_of_states_mass_mₑ": 1.5, "effective_density_of_conduction_states_at_300_K_per_cm3": 4.4e+19, "conduction_bottom_at": "Γ", "distance_to_the_next_conduction_band_eV": 0.0, "hole_mass_mₑ": 0.44, "hole_masses_by_direction_mₑ": {"along b": 0.32, "along c": 0.55, "along a": 0.55}, "hole_density_of_states_mass_mₑ": 1.1, "effective_density_of_valence_states_at_300_K_per_cm3": 3.1e+19, "valence_top_at": "near k = (0, 0.22, 0.21)", "distance_to_the_next_valence_band_eV": 0.11}, "structure": {"cell": {"a": 5.939, "b": 5.973, "c": 10.941}, "sites": [["Co", "8c", 0.0149, 0.1168, 0.101], ["Sb", "8c", 0.1196, 0.0025, 0.3241], ["P", "8c", 0.1474, 0.7257, 0.5689]], "relaxed_in": "r²SCAN", "starting_structure": "a calculated one from the Alexandria database"}, "ground_state": {"method": "r²SCAN", "program": "dft", "energy_above_hull_meV_per_atom": 43, "magnetic_order": "none"}, "notes_on_the_results": {"notes": ["The remaining notes are on the crystal's structure and ground state.", "Without spin–orbit coupling, a narrow gap in r²SCAN of a compound of Sb, Te, Hg or Tl can be too wide as well as too narrow."]}, "run_times": {"this_property": ["r²SCAN single point with band energies, 6 runs (24 atoms, 64 k-points): from 13 s (bands at 36 k-points) to 63 s (bands at 255 k-points) on 16 vCPUs, summing to 4.1 min.", "r²SCAN single point with band energies (24 atoms, 64 k-points, bands at 1 k-point): 23 s on 4 vCPUs (Intel Xeon).", "BoltzTraP2, band interpolation and Boltzmann transport (24 atoms, 9 bands, 715 irreducible k-points): 24 s on 4 vCPUs (AMD EPYC).", "Together these used 69 vCPU-minutes."]}}